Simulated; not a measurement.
{"formula": "SrY4Se5", "space_group": "C2/m", "property": "plasma frequency and Fermi velocity", "method": {"name": "r²SCAN+rVV10", "program": "The DFT code and BoltzTraP2 26.3.1", "known_error": "In our tests on 28 metals, its plasma frequencies missed the measured ones by 13% in the median and were mostly too high, most of all in the magnets Fe and FeSn, at 1.7 and 2.6 times the measured."}, "notes": ["BoltzTraP2 interpolated the bands from 1667 irreducible k-points. The sums over the Fermi surface are at 300 K, without spin–orbit coupling. The plasma frequency is Drude's, unscreened. All electrons are taken to have one mean free path λ, which isn't calculated. Correlations that make electrons heavier are left out."], "structure": {"cell": {"a": 13.674, "b": 4.112, "c": 10.082, "beta": 119.39}, "sites": [["Sr", "2a", 0, 0, 0], ["Y", "4i", 0.1963, 0, 0.784], ["Y", "4i", 0.4053, 0, 0.5968], ["Se", "2c", 0, 0, 0.5], ["Se", "4i", 0.2005, 0, 0.3096], ["Se", "4i", 0.3898, 0, 0.1013]], "relaxed_in": "r²SCAN+rVV10", "starting_structure": "a calculated one from the Alexandria database"}, "values": {"plasma_frequency_eV": 3.66, "rms_fermi_velocity_1e5_m_per_s": 5.65, "resistivity_times_mean_free_path_1e-16_ohm_m2": 22.1, "lowest_plasma_frequency_eV": 2.62, "highest_plasma_frequency_eV": 4.6, "resistivity_times_mean_free_path_along_best_axis_1e-16_ohm_m2": 15.7, "resistivity_times_mean_free_path_along_worst_axis_1e-16_ohm_m2": 36.8}, "ground_state": {"method": "r²SCAN+rVV10", "program": "dft", "energy_above_hull_meV_per_atom": 18, "magnetic_order": "none"}, "notes_on_the_results": {"notes": ["The plasma frequency is 4.60 eV along b, 3.50 at 8° from a and 2.62 at 8° from the normal to the ab plane, with a root mean square of 3.66. On their own k-mesh, these sums have 0.40 states per eV and atom at the Fermi level.", "The resistivity times λ is 15.7 × 10⁻¹⁶ Ω m² along b, 22.3 at 8° from a and 36.8 at 8° from the normal to the ab plane, with a harmonic mean of 22.1."]}, "run_times": {"this_property": ["r²SCAN+rVV10 single point with band energies, 7 runs (10 atoms, 200 k-points): from 11 s (bands at 88 k-points) to 45 s (bands at 1,667 k-points) on 16 vCPUs, summing to 2.8 min.", "BoltzTraP2, band interpolation and Boltzmann transport, 4 runs (10 atoms, 5 bands): from 4 s (88 irreducible k-points) to 12 s (1,667 irreducible k-points) on 4 vCPUs (AMD EPYC), summing to 25 s.", "Together these used 46 vCPU-minutes."]}}